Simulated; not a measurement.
{"series": "The ions of MoF₄₋ₙ(NH2)ₙ, in the gas", "what_changes": "the number of F ligands that NH2 replaces, n", "about": "These values are gathered from the members' own records, and the series may have further members that aren't given here. A pair of members is compared in the methods that have both. The methods disagree on it if two put it in opposite orders, each by more than any stated margin, and it's otherwise too close to tell if one is within that margin. Signs are counted likewise. A percentage is null where the mean size is within the margin. Agreement between methods doesn't show that they're right.", "quantities": [{"quantity": "the vertical ionisation energy, in eV", "methods_and_checks": ["Single points in PySCF, in a triple-zeta basis with diffuse functions (quadruple zeta for CCSD(T)), on ωB97X-D3(BJ) structures, with a shared spin–orbit shift and, unless the value is vertical, zero-point energy. A member may never have been made. The check that follows covers only the members that are marked as within it. On 24 measured vertical ionisation energies of transition metals' compounds (d⁰ and d¹⁰ halides and oxides, metallocenes and two carbonyls), ωB97M-V is off by a mean of 0.22 eV (2.3%), which passes the limit of 5% that was set beforehand, as do its trends."], "members": [{"member": "MoF4", "note": "CCSD(T) is unsure, since its triples move it by 0.65 eV for this value.", "ωB97M-V": 10.12, "PBE0-D3(BJ)": 10.06, "r²SCAN-D4": 9.62, "B2GP-PLYP-D3(BJ)": 9.91, "CCSD(T)": 10.01}, {"member": "MoF3(NH2)", "note": "In the reference determinant of B2GP-PLYP-D3(BJ), MoF3(NH2)⁺ at the neutral's structure is a mixture of spins (⟨S²⟩ is 1.11, against 0.75 for a pure doublet), which makes B2GP-PLYP-D3(BJ) less sure.", "ωB97M-V": 8.82, "PBE0-D3(BJ)": 8.73, "r²SCAN-D4": 8.36, "B2GP-PLYP-D3(BJ)": 8.91, "CCSD(T)": 8.64}, {"member": "Mo(NH2)4", "ωB97M-V": 6.1, "PBE0-D3(BJ)": 5.86, "r²SCAN-D4": 5.58, "B2GP-PLYP-D3(BJ)": 5.83, "CCSD(T)": 5.96}], "agreement": {"margin": 0.05, "all methods": {"on_each_member's_sign": {"agree": 3, "disagree": 0}, "on_each_pair's_order": {"agree": 3, "disagree": 0}}, "PBE0-D3(BJ) against ωB97M-V": {"on_each_member's_sign": {"agree": 3, "disagree": 0}, "on_each_pair's_order": {"agree": 3, "disagree": 0}, "mean_difference": -0.13, "mean_absolute_difference_as_percent_of_the_mean_size": 1.6, "mean_absolute_difference_in_changes_between_members_as_percent_of_their_mean_size": 4.5}, "r²SCAN-D4 against ωB97M-V": {"on_each_member's_sign": {"agree": 3, "disagree": 0}, "on_each_pair's_order": {"agree": 3, "disagree": 0}, "mean_difference": -0.493, "mean_absolute_difference_as_percent_of_the_mean_size": 5.9, "mean_absolute_difference_in_changes_between_members_as_percent_of_their_mean_size": 1.5}, "B2GP-PLYP-D3(BJ) against ωB97M-V": {"on_each_member's_sign": {"agree": 3, "disagree": 0}, "on_each_pair's_order": {"agree": 3, "disagree": 0}, "mean_difference": -0.13, "mean_absolute_difference_as_percent_of_the_mean_size": 2.3, "mean_absolute_difference_in_changes_between_members_as_percent_of_their_mean_size": 9.0}, "CCSD(T) against ωB97M-V": {"on_each_member's_sign": {"agree": 3, "disagree": 0}, "on_each_pair's_order": {"agree": 3, "disagree": 0}, "mean_difference": -0.143, "mean_absolute_difference_as_percent_of_the_mean_size": 1.7, "mean_absolute_difference_in_changes_between_members_as_percent_of_their_mean_size": 1.7}}}, {"quantity": "the adiabatic ionisation energy, in eV", "methods_and_checks": ["Single points in PySCF, in a triple-zeta basis with diffuse functions (quadruple zeta for CCSD(T)), on ωB97X-D3(BJ) structures, with a shared spin–orbit shift and, unless the value is vertical, zero-point energy. A member may never have been made. Each ion has the lowest form that any start reached. Other isomers weren't searched for, and may lie lower. The check that follows covers only the members that are marked as within it. On 23 measured adiabatic ionisation energies of transition metals' compounds (small oxides, carbonyls, Cp compounds and three monofluorides), ωB97M-V is off by a mean of 0.22 eV (2.9%), which passes the limit of 5% that was set beforehand, as do its trends."], "members": [{"member": "MoF4", "ωB97M-V": 9.56, "PBE0-D3(BJ)": 9.48, "r²SCAN-D4": 9.19, "B2GP-PLYP-D3(BJ)": 9.46, "CCSD(T)": 9.53}, {"member": "MoF3(NH2)", "ωB97M-V": 8.23, "PBE0-D3(BJ)": 8.11, "r²SCAN-D4": 7.89, "B2GP-PLYP-D3(BJ)": 8.09, "CCSD(T)": 8.13}, {"member": "Mo(NH2)4", "ωB97M-V": 5.96, "PBE0-D3(BJ)": 5.72, "r²SCAN-D4": 5.5, "B2GP-PLYP-D3(BJ)": 5.74, "CCSD(T)": 5.88}], "agreement": {"margin": 0.05, "all methods": {"on_each_member's_sign": {"agree": 3, "disagree": 0}, "on_each_pair's_order": {"agree": 3, "disagree": 0}}, "PBE0-D3(BJ) against ωB97M-V": {"on_each_member's_sign": {"agree": 3, "disagree": 0}, "on_each_pair's_order": {"agree": 3, "disagree": 0}, "mean_difference": -0.147, "mean_absolute_difference_as_percent_of_the_mean_size": 1.9, "mean_absolute_difference_in_changes_between_members_as_percent_of_their_mean_size": 4.4}, "r²SCAN-D4 against ωB97M-V": {"on_each_member's_sign": {"agree": 3, "disagree": 0}, "on_each_pair's_order": {"agree": 3, "disagree": 0}, "mean_difference": -0.39, "mean_absolute_difference_as_percent_of_the_mean_size": 4.9, "mean_absolute_difference_in_changes_between_members_as_percent_of_their_mean_size": 3.3}, "B2GP-PLYP-D3(BJ) against ωB97M-V": {"on_each_member's_sign": {"agree": 3, "disagree": 0}, "on_each_pair's_order": {"agree": 3, "disagree": 0}, "mean_difference": -0.153, "mean_absolute_difference_as_percent_of_the_mean_size": 1.9, "mean_absolute_difference_in_changes_between_members_as_percent_of_their_mean_size": 3.3}, "CCSD(T) against ωB97M-V": {"on_each_member's_sign": {"agree": 3, "disagree": 0}, "on_each_pair's_order": {"agree": 3, "disagree": 0}, "mean_difference": -0.07, "mean_absolute_difference_as_percent_of_the_mean_size": 0.9, "mean_absolute_difference_in_changes_between_members_as_percent_of_their_mean_size": 1.9}}}, {"quantity": "the adiabatic electron affinity, in eV", "methods_and_checks": ["Single points in PySCF, in a triple-zeta basis with diffuse functions (quadruple zeta for CCSD(T)), on ωB97X-D3(BJ) structures, with a shared spin–orbit shift and, unless the value is vertical, zero-point energy. A member may never have been made. Each ion has the lowest form that any start reached. Other isomers weren't searched for, and may lie lower. The check that follows covers only the members that are marked as within it. On 36 measured adiabatic electron affinities of transition metals' compounds (mostly oxides and carbonyls, with only two halides), ωB97M-V is off by a mean of 0.20 eV (9.8%), which passes the limit of 12% that was set beforehand, as do its trends."], "members": [{"member": "MoF4", "ωB97M-V": 2.45, "PBE0-D3(BJ)": 2.32, "r²SCAN-D4": 2.22, "B2GP-PLYP-D3(BJ)": 2.4, "CCSD(T)": 2.54}, {"member": "MoF3(NH2)", "ωB97M-V": 1.6, "PBE0-D3(BJ)": 1.48, "r²SCAN-D4": 1.41, "B2GP-PLYP-D3(BJ)": 1.55, "CCSD(T)": 1.67}, {"member": "Mo(NH2)4", "note": "The quartet of Mo(NH2)4⁻ lies too close to its doublet to be sure of its spin.", "ωB97M-V": 0.12, "PBE0-D3(BJ)": -0.09, "r²SCAN-D4": 0.03, "B2GP-PLYP-D3(BJ)": 0.02, "CCSD(T)": 0.24}], "agreement": {"margin": 0.05, "all methods": {"on_each_member's_sign": {"agree": 2, "disagree": 1}, "on_each_pair's_order": {"agree": 3, "disagree": 0}}, "PBE0-D3(BJ) against ωB97M-V": {"on_each_member's_sign": {"agree": 2, "disagree": 1}, "on_each_pair's_order": {"agree": 3, "disagree": 0}, "mean_difference": -0.153, "mean_absolute_difference_as_percent_of_the_mean_size": 11.0, "mean_absolute_difference_in_changes_between_members_as_percent_of_their_mean_size": 3.9}, "r²SCAN-D4 against ωB97M-V": {"on_each_member's_sign": {"agree": 2, "disagree": 0, "too_close_to_tell": 1}, "on_each_pair's_order": {"agree": 3, "disagree": 0}, "mean_difference": -0.17, "mean_absolute_difference_as_percent_of_the_mean_size": 12.2, "mean_absolute_difference_in_changes_between_members_as_percent_of_their_mean_size": 6.0}, "B2GP-PLYP-D3(BJ) against ωB97M-V": {"on_each_member's_sign": {"agree": 2, "disagree": 0, "too_close_to_tell": 1}, "on_each_pair's_order": {"agree": 3, "disagree": 0}, "mean_difference": -0.0667, "mean_absolute_difference_as_percent_of_the_mean_size": 4.8, "mean_absolute_difference_in_changes_between_members_as_percent_of_their_mean_size": 2.1}, "CCSD(T) against ωB97M-V": {"on_each_member's_sign": {"agree": 3, "disagree": 0}, "on_each_pair's_order": {"agree": 3, "disagree": 0}, "mean_difference": 0.0933, "mean_absolute_difference_as_percent_of_the_mean_size": 6.7, "mean_absolute_difference_in_changes_between_members_as_percent_of_their_mean_size": 2.1}}}, {"quantity": "the peak of the total cross section for ionisation by electrons, in Å²", "methods_and_checks": ["The binary-encounter-Bethe (BEB) model, on PySCF's Hartree–Fock orbitals with its threshold moved to DFT's ionisation energy, or on G₀W₀'s levels from ωB97X-D3(BJ). Both have core potentials beyond Ne. On 1 measured peak cross section of a transition metal's compound, BEB on Hartree–Fock's levels is off by 0.30 Å² (2.0%), but that is too few to judge."], "members": [{"member": "MoF4", "BEB on Hartree–Fock's levels": 7.47, "BEB on G₀W₀'s levels": 9.13}, {"member": "MoF3(NH2)", "BEB on Hartree–Fock's levels": 8.93, "BEB on G₀W₀'s levels": 11.0}, {"member": "Mo(NH2)4", "BEB on Hartree–Fock's levels": 16.6, "BEB on G₀W₀'s levels": 19.5}], "agreement": {"BEB on G₀W₀'s levels against BEB on Hartree–Fock's levels": {"on_each_member's_sign": {"agree": 3, "disagree": 0}, "on_each_pair's_order": {"agree": 3, "disagree": 0}, "mean_difference": 2.21, "mean_absolute_difference_as_percent_of_the_mean_size": 20.1, "mean_absolute_difference_in_changes_between_members_as_percent_of_their_mean_size": 13.6}}}, {"quantity": "the mean static electronic polarisability, in Å³", "methods_and_checks": ["ωB97M-V without its VV10 term, in PySCF, with all electrons in x2c-TZVPPall and diffuse functions. The polarisability is the electronic part alone, from the dipole in small static fields. The check that follows covers only the members that are marked as within it. On 16 measured polarisabilities (of hydrides, halides, three metallocenes and OsO4), ωB97M-V is off by a mean of 0.31 Å³ (3.6%), which passes the limit of 6% that was set beforehand, as do its trends."], "members": [{"member": "MoF4", "ωB97M-V": 5.59}, {"member": "MoF3(NH2)", "ωB97M-V": 7.17}, {"member": "Mo(NH2)4", "ωB97M-V": 12.8}]}]}